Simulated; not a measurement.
{"material": "amorphous SiO₂/largely crystalline HfO₂ with an oxide layer of 50% Mg and 50% W, at 3.6×10¹⁴ cations/cm²", "family": "thinner and thicker dipole layers between amorphous silica and largely crystalline hafnia", "design": {"dopant": "Mg", "codopant": "W", "share": 50, "cations": 4}, "added_cations_1e14_per_cm2": {"Mg": 1.81, "W": 1.81}, "method": "Learned potentials made this structure. NEP89 quenched the two films, and PET-MAD relaxed them, and then, with every mass set to 25 u, melted the middle of the stack at 5000 K, held it at 3200 K for 4.5 ps, cooled it to 1400 K in 9 ps and then to 100 K, and relaxed it. r²SCAN at 500 eV (PAW, Γ point, dipole correction) then relaxed it for up to 12 steps, towards 0.12 eV/Å. Atoms tagged 0 stayed where the potentials put them, and those tagged 2 moved as one body. The undoped stacks' and crystalline oxides' values were calculated beforehand in the DFT code, with the same PAW files. A threshold shift is the vacuum step of a blank, which is the same stack with a layer of HfO₂, less this stack's. The blank's layer has as many cations as this one. What HSE06 adds to the blank is taken from a blank with eight. No cell was tested for whether bonds still join the silica to the hafnia.", "check_against_measurements": "At this dose the method failed its check. With La, Al and Y, mean shifts from the blank were 0.165 V off, where predicting no shift gives 0.166, though the three came out in the measured order. From the stack with no layer, which wasn't the check's zero, they were 0.05 V off. The measured values were interpolated or scaled from other doses, and the other elements and quantities are unchecked at this one. Measured with Mg alone, in other stacks: −0.2 V (Ritzenthaler et al., ICICDT 2015) and −0.5 V (Sato et al., VLSI Symposium 2008), both at unknown doses. No measured shift was compared for W.", "limits": "There is no silicon channel, gate metal or fixed charge, and the layer was put at the interface by hand. The potentials have no explicit long-range electrostatics. PET-MAD's energies favour large dipoles more than r²SCAN's do, so it probably exaggerates differences between layers. The slab's free faces can set its gap. The melt's height is fixed by an assumed volume for each oxide, which the added thickness mostly repeats.", "note": "This is one small glass. Its step scatters from glass to glass by 0.6 to 1.2 V, depending on the layer, so only the mean of many is a prediction. A state's shares are as the DFT code divides it among the atoms, and another division would give other shares.", "zero_of_the_shifts": "The blank only adds HfO₂ to HfO₂, which should shift nothing, yet its vacuum step lies 0.21 ± 0.05 V from that of the stack with no layer, for an unknown cause. So the zero of these shifts is unsure by about that much, and those from the blank were mostly more negative than the measured ones.", "threshold_shift_of_all_cells_V": {"mean": -0.209, "standard_error": 0.069, "cells": 128, "mean_from_the_stack_with_no_layer": 0.004}, "r2SCAN": {"vacuum_step_hafnia_less_silica_eV": -1.795, "slab_gap_eV": 3.944, "highest_filled_state_shares": {"O": 0.95, "Si": 0.01, "Hf": 0.03, "W": 0.0, "Mg": 0.01}, "lowest_empty_state_shares": {"O": 0.38, "Si": 0.0, "Hf": 0.08, "W": 0.52, "Mg": 0.01}, "threshold_shift_V": -0.087, "largest_force_left_eV_per_angstrom": 0.225, "dopants": {"Mg": {"effective_coordination_number": 4.66, "oxygen_bond_angstrom": 2.052, "share_of_its_oxygens_on_Si": 0.0, "share_of_its_oxygens_on_Hf": 0.9}, "W": {"effective_coordination_number": 4.29, "oxygen_bond_angstrom": 1.825, "share_of_its_oxygens_on_Si": 0.2, "share_of_its_oxygens_on_Hf": 0.6}}, "Si_O_Si_bridges": 46, "oxygens_on_one_Si": 4, "O_O_bonds": 0}, "structure_from_the_learned_potentials": {"cell_angstrom": [10.5, 10.5, 28.0], "elements": "O O Si O O O O Si O O O Si O O O Si O Si Si O O O O O O O Si O Si Si O O O Si O O Si O Si O Si O O O O Si O O Si O Si O O O O Si O O Si O O Si Si O O Si Si O Si Si O O O Hf O Hf O Hf Hf Hf Hf Hf O O O O O Hf O O O O O O O Hf O Hf O Hf O Hf O O Hf O Hf O Hf O O O Hf O O O O Hf O O O O O Hf O Hf Hf O O O Hf O Hf O O O O Hf O Hf O O O O O O O W Mg W O O Mg O O O", "tags": "011101100111100111110100110110010101000001100110000011000111101100001101111222121222221211121211222122211122121111222122121211211211111122222121111111111111", "positions_angstrom": [[8.967, 6.445, 8.26], [10.195, 9.923, 13.13], [1.261, 3.232, 12.02], [5.006, 6.73, 9.853], [9.405, 0.626, 8.146], [8.31, 5.653, 12.556], [9.178, 4.856, 10.316], [9.169, 3.607, 6.392], [5.308, 5.463, 5.433], [7.026, 1.134, 13.042], [8.316, 8.345, 12.422], [9.184, 8.765, 13.728], [3.733, 7.891, 11.791], [7.286, 8.563, 8.024], [1.901, 3.538, 7.673], [0.72, 0.152, 12.104], [8.153, 9.316, 14.848], [2.011, 4.311, 9.091], [9.553, 10.481, 9.651], [2.902, 9.473, 9.805], [4.008, 9.13, 7.513], [3.592, 4.712, 9.202], [6.119, 5.39, 7.865], [0.86, 5.498, 8.934], [4.606, 10.471, 11.483], [8.466, 0.546, 10.72], [3.455, 10.267, 8.509], [8.363, 2.991, 11.9], [3.361, 9.412, 11.369], [6.698, 5.622, 6.314], [3.082, 10.198, 5.351], [0.421, 0.136, 10.492], [2.336, 0.606, 7.685], [7.637, 7.029, 11.864], [7.866, 4.524, 5.966], [0.796, 1.738, 12.422], [9.377, 0.523, 6.52], [7.292, 7.122, 5.958], [1.704, 3.716, 6.071], [3.676, 7.601, 5.218], [1.979, 0.696, 6.09], [2.15, 9.92, 12.299], [6.086, 6.884, 12.313], [3.804, 6.419, 7.397], [4.608, 0.813, 9.031], [4.073, 3.615, 12.299], [6.366, 1.878, 10.604], [8.884, 2.026, 6.067], [8.414, 7.812, 8.935], [9.402, 3.874, 7.977], [4.685, 5.792, 8.588], [0.396, 0.261, 5.942], [1.534, 3.457, 10.402], [2.571, 3.568, 12.903], [2.661, 4.949, 5.508], [9.754, 5.168, 8.882], [0.123, 4.007, 5.709], [0.073, 4.255, 12.452], [7.596, 1.602, 11.605], [4.278, 5.165, 11.856], [7.699, 7.195, 10.269], [7.172, 8.71, 6.39], [9.097, 4.404, 11.836], [3.984, 2.535, 11.07], [8.358, 9.813, 6.021], [4.127, 9.036, 5.896], [3.829, 6.07, 5.815], [2.122, 2.226, 5.514], [4.726, 6.66, 11.454], [4.883, 1.293, 10.555], [5.762, 9.239, 5.724], [9.51, 8.878, 9.378], [0.229, 4.521, 15.438], [7.593, 3.236, 17.081], [1.922, 2.255, 17.518], [3.916, 9.478, 21.248], [0.415, 5.596, 22.728], [2.163, 1.641, 22.351], [3.776, 8.599, 17.264], [7.412, 4.234, 21.258], [5.69, 5.607, 18.688], [2.164, 6.893, 22.356], [9.154, 5.644, 20.776], [7.416, 8.041, 22.782], [9.152, 0.393, 20.764], [0.414, 8.039, 22.778], [3.914, 7.691, 15.443], [0.414, 4.23, 21.253], [7.462, 9.721, 19.179], [1.914, 7.178, 16.956], [4.372, 2.357, 15.525], [5.667, 8.363, 20.967], [9.855, 7.403, 14.303], [2.163, 5.643, 20.772], [0.389, 7.141, 18.998], [0.404, 8.615, 17.581], [7.412, 2.788, 22.78], [7.414, 9.479, 21.248], [9.16, 3.117, 20.964], [8.986, 6.092, 18.707], [9.163, 8.363, 20.964], [0.413, 9.478, 21.249], [7.408, 0.346, 22.722], [0.575, 4.522, 18.972], [7.542, 8.408, 16.486], [0.334, 9.991, 19.112], [9.16, 1.643, 22.35], [5.662, 3.117, 20.966], [2.16, 5.902, 18.67], [5.665, 5.645, 20.774], [3.977, 9.626, 19.112], [5.719, 9.358, 17.082], [9.158, 5.756, 15.305], [9.376, 7.205, 16.912], [3.915, 0.344, 22.721], [2.166, 3.114, 20.961], [0.414, 2.787, 22.773], [8.983, 0.525, 18.642], [5.661, 0.394, 20.762], [3.914, 8.038, 22.778], [7.44, 4.504, 19.153], [2.164, 8.364, 20.964], [7.181, 6.977, 18.336], [5.666, 6.892, 22.36], [5.009, 0.041, 14.448], [3.794, 3.13, 17.229], [5.662, 1.639, 22.351], [9.178, 9.679, 17.195], [3.835, 4.472, 19.107], [0.406, 0.346, 22.721], [5.724, 0.263, 18.663], [4.286, 1.615, 18.38], [0.448, 3.552, 17.144], [2.113, 9.705, 17.188], [1.94, 6.359, 13.987], [9.489, 2.173, 17.459], [7.411, 5.597, 22.738], [9.163, 6.894, 22.36], [3.911, 2.786, 22.78], [3.914, 4.23, 21.255], [2.161, 0.391, 20.768], [4.211, 5.113, 14.955], [3.914, 5.596, 22.73], [4.069, 6.914, 18.366], [7.174, 6.749, 15.47], [7.199, 1.673, 18.452], [5.712, 4.214, 17.199], [2.859, 6.197, 15.392], [6.133, 5.192, 14.791], [5.743, 1.574, 14.449], [5.292, 3.15, 13.27], [6.914, 1.672, 15.82], [2.368, 0.605, 18.675], [2.425, 4.777, 16.901], [9.052, 4.733, 17.273], [7.753, 4.179, 15.208]]}, "structure_after_r2SCAN": {"cell_angstrom": [10.5, 10.5, 28.0], "elements": "O O Si O O O O Si O O O Si O O O Si O Si Si O O O O O O O Si O Si Si O O O Si O O Si O Si O Si O O O O Si O O Si O Si O O O O Si O O Si O O Si Si O O Si Si O Si Si O O O Hf O Hf O Hf Hf Hf Hf Hf O O O O O Hf O O O O O O O Hf O Hf O Hf O Hf O O Hf O Hf O Hf O O O Hf O O O O Hf O O O O O Hf O Hf Hf O O O Hf O Hf O O O O Hf O Hf O O O O O O O W Mg W O O Mg O O O", "tags": "011101100111100111110100110110010101000001100110000011000111101100001101111222121222221211121211222122211122121111222122121211211211111122222121111111111111", "positions_angstrom": [[8.967, 6.445, 8.26], [10.308, 9.976, 12.72], [1.334, 3.337, 12.02], [5.035, 6.735, 9.838], [9.405, 0.626, 8.146], [8.281, 5.691, 12.539], [9.204, 4.845, 10.33], [9.169, 3.607, 6.392], [5.308, 5.463, 5.433], [7.195, 1.108, 13.127], [8.288, 8.361, 12.61], [9.514, 8.849, 13.548], [3.724, 7.854, 11.754], [7.286, 8.563, 8.024], [1.901, 3.538, 7.673], [0.893, 0.282, 11.88], [8.923, 9.563, 14.862], [2.022, 4.334, 9.076], [9.628, 10.495, 9.626], [2.947, 9.438, 9.791], [4.008, 9.13, 7.513], [3.6, 4.718, 9.2], [6.119, 5.39, 7.865], [0.86, 5.498, 8.934], [4.748, 10.392, 11.45], [8.62, 0.578, 10.769], [3.455, 10.267, 8.509], [8.41, 3.022, 11.971], [3.458, 9.39, 11.328], [6.698, 5.622, 6.314], [3.082, 10.198, 5.351], [0.588, 0.264, 10.275], [2.336, 0.606, 7.685], [7.651, 7.095, 11.893], [7.866, 4.524, 5.966], [0.871, 1.827, 12.336], [9.377, 0.523, 6.52], [7.292, 7.122, 5.958], [1.704, 3.716, 6.071], [3.676, 7.601, 5.218], [1.979, 0.696, 6.09], [2.301, 10.067, 12.222], [6.096, 7.032, 12.286], [3.804, 6.419, 7.397], [4.608, 0.813, 9.031], [4.187, 3.566, 12.267], [6.46, 1.796, 10.65], [8.884, 2.026, 6.067], [8.414, 7.812, 8.935], [9.402, 3.874, 7.977], [4.685, 5.792, 8.588], [0.396, 0.261, 5.942], [1.577, 3.523, 10.413], [2.676, 3.623, 12.875], [2.661, 4.949, 5.508], [9.754, 5.168, 8.882], [0.123, 4.007, 5.709], [0.129, 4.347, 12.49], [7.708, 1.597, 11.65], [4.453, 5.113, 11.829], [7.754, 7.262, 10.308], [7.172, 8.71, 6.39], [9.128, 4.45, 11.871], [4.043, 2.496, 11.03], [8.358, 9.813, 6.021], [4.127, 9.036, 5.896], [3.829, 6.07, 5.815], [2.122, 2.226, 5.514], [4.774, 6.652, 11.442], [4.961, 1.251, 10.552], [5.762, 9.239, 5.724], [9.524, 8.887, 9.387], [1.323, 4.926, 15.399], [8.663, 3.755, 17.067], [3.037, 2.882, 17.729], [5.104, 10.106, 21.169], [1.602, 6.225, 22.649], [3.351, 2.27, 22.272], [4.946, 9.317, 16.886], [8.599, 4.862, 21.179], [6.916, 6.274, 18.578], [3.352, 7.522, 22.277], [10.342, 6.272, 20.697], [8.604, 8.67, 22.703], [10.34, 1.021, 20.686], [1.602, 8.668, 22.699], [5.012, 8.174, 15.229], [1.601, 4.859, 21.174], [8.658, 10.287, 19.113], [3.114, 7.824, 16.869], [5.039, 2.951, 15.598], [6.854, 8.992, 20.888], [10.389, 7.54, 13.918], [3.35, 6.271, 20.693], [1.631, 7.795, 18.941], [1.604, 9.219, 17.468], [8.599, 3.417, 22.701], [8.601, 10.108, 21.169], [10.348, 3.746, 20.885], [10.32, 6.63, 18.643], [10.351, 8.992, 20.885], [1.6, 10.107, 21.17], [8.596, 0.975, 22.643], [1.684, 5.217, 18.915], [8.716, 8.849, 16.652], [1.518, 10.586, 19.019], [10.347, 2.271, 22.271], [6.85, 3.745, 20.887], [3.397, 6.603, 18.596], [6.853, 6.274, 20.695], [5.091, 10.205, 18.987], [6.955, 9.816, 17.128], [10.224, 6.106, 15.276], [10.651, 7.695, 16.81], [5.103, 0.972, 22.642], [3.353, 3.742, 20.882], [1.602, 3.415, 22.694], [10.167, 1.067, 18.546], [6.849, 1.022, 20.683], [5.102, 8.666, 22.699], [8.55, 5.005, 19.057], [3.352, 8.992, 20.885], [8.513, 7.568, 18.504], [6.853, 7.521, 22.282], [5.454, 0.361, 15.257], [4.867, 3.732, 17.376], [6.849, 2.268, 22.272], [10.351, 10.217, 17.087], [5.033, 5.146, 19.058], [1.593, 0.974, 22.642], [6.868, 0.76, 18.61], [5.507, 2.205, 18.378], [1.55, 4.095, 17.146], [3.241, 10.358, 17.039], [2.819, 6.797, 14.104], [10.617, 2.697, 17.377], [8.598, 6.225, 22.659], [10.35, 7.522, 22.281], [5.098, 3.414, 22.701], [5.102, 4.858, 21.176], [3.348, 1.019, 20.689], [5.236, 5.569, 14.792], [5.101, 6.224, 22.651], [5.314, 7.528, 18.088], [8.22, 7.08, 15.842], [8.344, 2.146, 18.276], [6.813, 4.828, 17.077], [3.962, 6.68, 15.349], [7.168, 5.621, 15.099], [6.172, 1.839, 14.61], [5.374, 2.954, 13.182], [7.546, 2.297, 15.673], [3.526, 1.132, 18.632], [3.511, 5.39, 16.89], [10.17, 5.215, 17.257], [8.862, 4.585, 15.178]]}, "run_times": ["melt and quench of 2 cells with the learned potential PET-MAD, 64 runs (156 atoms): 2,168 to 6,032 s each on 4 vCPUs (AMD EPYC, Intel Xeon).", "r²SCAN relaxation, 128 runs (156 atoms): 76 to 901 s each on 16 vCPUs (AMD EPYC, Intel Xeon).", "HSE06 single point, 4 runs (156 atoms): 387 to 695 s each on 16 vCPUs (AMD EPYC)."]}